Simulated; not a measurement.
{"formula": "NdGaO3", "space_group": "Pnma", "property": "the optical frequencies, with the atoms that move in each", "method": {"name": "lattice dynamics at Γ, starting from the crystal as relaxed in PBE0", "program": "our DFT code", "run_in": "PBE0", "as_run": ["Our DFT code calculated the vibrations at Γ by perturbation theory in PBE0, for the relaxed crystal. The force constants come from a coarser k-mesh than usual, and are corrected by the change that r²SCAN shows between the two."], "in_general": "The harmonic frequencies at the zone centre of the primitive cell are calculated in the ground state's own method and magnetic order, for a metal or an insulator. They leave out the longitudinal shift, anharmonicity and the rest of the zone, so they can't show that a crystal is stable. Against 15 or more crystals' measurements, r²SCAN's and HSE06's highest frequency was typically 2 or 3% off, more if soft. Our DFT code gives the force constants, or VASP the forces on displaced atoms, from which our own scripts take them. The scripts impose the crystal's symmetry and the acoustic sum rule, and find the modes.", "caveats": ["Our PAW files hold the 4f electrons of Nd in the core, as those of a trivalent ion, so its 4f moments and levels are left out unless a method treats that shell by name."]}, "notes": ["Our DFT code calculated the vibrations at Γ by perturbation theory in PBE0, for the relaxed crystal. The force constants come from a coarser k-mesh than usual, and are corrected by the change that r²SCAN shows between the two."], "structure": {"cell": {"a": 5.531, "b": 7.711, "c": 5.417}, "sites": [["Nd", "4c", 0.0482, 0.25, 0.4883], ["Ga", "4a", 0, 0, 0], ["O", "4c", 0.4802, 0.25, 0.5819], ["O", "8d", 0.2095, 0.5439, 0.7103]], "relaxed_in": "PBE0", "starting_structure": "a measured one from the Crystallography Open Database"}, "values": {"lowest_optical_vibration_at_Γ_in_cm⁻¹": 95, "highest_vibration_at_Γ_without_the_longitudinal_shift_in_cm⁻¹": 700}, "notes_on_the_results": {"notes": ["Optical vibrations at Γ in cm⁻¹, each with the element that has the largest share of its kinetic energy: 95 (88% Nd), 103 (93% Nd), 113 (98% Nd), 119 (76% Nd), 120 (77% Nd), 147 (98% Nd), 150 (89% Nd), 160 (99% Nd), 165 (80% Ga), 169 (75% Ga), 173 (92% Nd), 177 (42% Nd), 178 (39% Ga), 182 (47% Ga), 195 (96% Ga), 214 (100% O), 235 (85% O), 239 (71% Ga), 247 (99% O), 252 (71% Ga), 265 (55% O), 270 (64% Ga), 282 (59% O), 289 (53% O), 293 (54% Ga), 294 (73% Ga), 298 (65% Ga), 305 (100% O), 309 (74% Ga), 326 (75% O), 338 (98% O), 347 (85% O), 351 (97% O), 353 (96% O), 354 (83% O), 364 (91% O), 370 (98% O), 385 (87% O), 390 (100% O), 391 (99% O), 397 (100% O), 436 (89% O), 463 (99% O), 469 (100% O), 470 (96% O), 479 (100% O), 530 (100% O), 541 (96% O), 542 (89% O), 547 (97% O), 565 (97% O), 568 (98% O), 578 (98% O), 595 (98% O), 629 (97% O), 671 (100% O), 700 (100% O). In a polar crystal these are the transverse frequencies.", "Each element's frequency in cm⁻¹, if one of its atoms moved in every primitive cell, all in step, with the other atoms held, as a root mean square over sites and directions: Nd 153, Ga 254 and O 436. The root mean square of all the frequencies at Γ, with the three acoustic ones as zero, is 363 cm⁻¹."]}, "run_times": {"this_calculation": ["Our DFT code, PBE0 DFPT Γ-point phonons with their ground state (20 atoms, 3×3×3 k-mesh): 26 min on 16 vCPUs (Intel Xeon).", "Our DFT code, r²SCAN DFPT Γ-point phonons with their ground state, 2 runs (20 atoms): 88 s (3×3×3 k-mesh) and 5.9 min (36 k-points) on 16 vCPUs.", "Together these used 9.0 vCPU-hours."]}}